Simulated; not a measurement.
{"formula": "LiCu3Br4", "space_group": "I-42m", "property": "refractive index and optical absorption", "method": {"name": "r²SCAN by independent particles, moved to HSE06's gap, without excitons, local fields, phonons or spin–orbit coupling", "program": "dft", "known_error": "In our tests on 54 crystals with direct gaps over 1.2 eV, it missed the refractive index measured below the gap by 3% on average, while Abbe numbers were about a quarter too high, and absorption near the edge was often only half the measured."}, "notes": ["The onsets share the error of HSE06's gap. In our tests on 80 compounds of Cu or Ag, HSE06 missed the measured gap by 0.35 eV on average, and was usually too narrow.", "The remaining notes are on the crystal's structure and ground state.", "r²SCAN binds monovalent Cu in halides too weakly against divalent Cu and the metal, by 0.3 to 0.5 eV for each Cu atom in our tests against measurement. So it makes the real CuCl, CuBr and CuI unstable, and halides with less Cu too stable.", "r²SCAN puts Cu's and Ag's filled d levels too high, so such a compound's gap is typically 1 to 2 eV too narrow, and can close."], "values": {"refractive_index_at_long_wavelengths": 1.97, "electronic_permittivity": 3.86, "refractive_index_at_589_nm": 2.03, "birefringence_at_long_wavelengths": 0.001, "birefringence_at_589_nm": 0.001, "abbe_number": 16, "onset_of_direct_absorption_at_1_per_μm_eV": 2.84, "onset_above_band_gap_eV": 0.02, "onset_of_direct_absorption_at_10_per_μm_eV": 4.75, "direct_absorption_at_589_nm_per_μm": 0, "efficiency_of_an_ideal_solar_cell_0.5_μm_thick_by_direct_absorption_percent": 6.3}, "structure": {"cell": {"a": 5.7, "c": 11.398}, "sites": [["Li", "2a", 0, 0, 0], ["Cu", "2b", 0, 0, 0.5], ["Cu", "4d", 0, 0.5, 0.25], ["Br", "8i", 0.2449, 0.2449, 0.3727]], "relaxed_in": "r²SCAN", "starting_structure": "a calculated one from the Alexandria database"}, "ground_state": {"method": "r²SCAN", "program": "dft", "energy_above_hull_meV_per_atom": 40, "magnetic_order": "none"}, "notes_on_the_results": {"notes": ["Every transition is moved up by 1.30 eV, which makes the least direct gap 2.81 eV, as in HSE06. That is also its band gap.", "The transition across r²SCAN's least direct gap, at Γ, is allowed: its Kane energy 2|p|²/m is 1.99 eV, as a mean over polarisations. That is summed over the 3 transitions within about 0.03 eV of the lowest.", "The polarisations' onsets lie close together: their spread, from where one reaches 1 per μm to where all do, is 0.01 eV.", "Up to 10 eV, the mean ε₂, smoothed by 0.1 eV, has peaks of 1.8 at 5.1 eV, 3.0 at 6.2 eV and 6.6 at 9.8 eV.", "Sunlight (AM1.5G) offers 3.0 mA/cm² above the band gap of 2.81 eV, of which a film 500 nm thick on a mirror, with no reflection at its front, absorbs 2.7. With only the radiative loss of a perfect absorber with that gap, a film's efficiency would be 6.3%."]}, "run_times": {"this_property": ["HSE06 single point with band energies (8 atoms, 75 k-points, bands at 4 k-points): 11 s on 16 vCPUs (AMD EPYC).", "r²SCAN single point with independent-particle optics (8 atoms, 5×5×5 k-mesh, 79 bands, k·p interpolation between the k-points): 42 s on 4 vCPUs (Intel Xeon).", "r²SCAN single point with independent-particle optics (8 atoms, 5×5×5 k-mesh, 1 k-point for the optics, 15 empty bands): 18 s on 4 vCPUs (Intel Xeon).", "Together these used 6.9 vCPU-minutes."]}}